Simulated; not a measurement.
{"formula": "CsHgNpS3", "space_group": "Cmcm", "property": "effective masses", "method": {"name": "r²SCAN+rVV10 without spin–orbit coupling or phonons, as the bare bands' conductivity masses, averaged over each edge's carriers at 300 K", "program": "The DFT code and BoltzTraP2 26.3.1", "known_error": "We have no test on magnets or on f bands, whose masses depend strongly on the functional."}, "notes": ["A carrier's mass is the harmonic mean over directions.", "The distance to the next band is the least at one k-point, among the states within 0.1 eV of the edge.", "A density-of-states mass is that of one band with both spins which would hold as many carriers.", "The moments are held in their order, which a real crystal may have lost at 300 K. Another order, even of nearly the same energy, can halve or double a heavy mass.", "In reality an actinide's 5f bands are much changed by spin–orbit coupling and by correlation, which are left out, so the figures for any edge that is made of them are only a rough guide.", "The remaining notes are on the crystal's structure and ground state.", "A partly filled 5f shell has several states in r²SCAN, and a calculation can end in one that is up to 0.1 eV per atom above the lowest, with another gap and another ranking of the magnetic orders.", "The ground state's moments on neptunium are the spins alone, without the orbital moments that spin–orbit coupling brings. The real moments on neptunium, and their order, may be quite different, or they may vanish.", "r²SCAN puts the filled 5f levels of neptunium too high and the empty ones too low, so the real gap may be much wider than r²SCAN's.", "The ground state's two gaps alone don't show whether spin–orbit coupling has inverted the bands.", "With spin–orbit coupling a gap in r²SCAN+rVV10 is usually too narrow, unless the bands are inverted, so it needn't be nearer the real one than the gap without.", "r²SCAN+rVV10 can choose the wrong magnetic order, or give one to a crystal that really has none."], "caution": "Some of these results are doubtful; see the notes after them.", "structure": {"cell": {"a": 4.221, "b": 15.267, "c": 10.869}, "sites": [["Cs", "4c", 0, 0.2631, 0.25], ["Hg", "4c", 0, 0.5527, 0.25], ["Np", "4a", 0, 0, 0], ["S", "4c", 0, 0.9445, 0.25], ["S", "8f", 0, 0.3785, 0.5445]], "relaxed_in": "r²SCAN+rVV10", "starting_structure": "a calculated one from the Open Quantum Materials Database"}, "values": {"electron_mass_mₑ": 0.38, "electron_masses_by_direction_mₑ": {"along c": 0.3, "along a": 0.33, "along b": 0.64}, "electron_density_of_states_mass_mₑ": 0.3, "effective_density_of_conduction_states_at_300_K_per_cm3": 4.1e+18, "conduction_bottom_at": "Γ", "distance_to_the_next_conduction_band_of_its_spin_eV": 0.72, "distance_to_the_conduction_bottom_of_the_other_spin_eV": 0.02, "hole_mass_mₑ": 1.2, "hole_masses_by_direction_mₑ": {"along c": 0.77, "along a": 0.85, "along b": 40}, "hole_density_of_states_mass_mₑ": 2.6, "effective_density_of_valence_states_at_300_K_per_cm3": 1.1e+20, "valence_top_at": "Γ", "distance_to_the_next_valence_band_of_its_spin_eV": 0.0, "distance_to_the_valence_top_of_the_other_spin_eV": 2.07}, "ground_state": {"method": "r²SCAN+rVV10", "program": "dft", "energy_above_hull_meV_per_atom": 20, "magnetic_order": "ferromagnetic", "kind_of_order_is_decided_in_this_method": false}, "notes_on_the_results": {"notes": ["Spin–orbit coupling, which is left out, takes much of r²SCAN+rVV10's gap, so the real masses may be far from these, and even several times lighter.", "The gap of these bands, 0.44 eV, is well under HSE06's, 1.47, so their edges may be other states than the real ones, or have other shapes.", "The remaining notes are on the crystal's structure and ground state.", "The magnetic order is undecided, since the lowest states are too close to rank with confidence."]}, "run_times": {"this_property": ["r²SCAN+rVV10 single point with band energies, 7 runs (12 atoms, 120 k-points, spin-polarised): from 63 s (bands at 244 k-points) to 2.0 min (bands at 320 k-points) on 16 vCPUs, summing to 11 min.", "BoltzTraP2, band interpolation and Boltzmann transport (12 atoms, 6 bands, 720 irreducible k-points): 14 s on 4 vCPUs (AMD EPYC).", "Together these used 2.9 vCPU-hours."]}}